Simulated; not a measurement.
{"formula": "C18H12BrNO3", "space_group": "P1", "property": "relaxed structure and formation energy", "method": {"name": "r²SCAN+rVV10", "program": "dft", "known_error": "On molecular and organic crystals with hydrogen in our tests, none with a Hubbard U, it put 14 formation energies 0.1 eV per atom below their measured enthalpies, and made volumes 5% too small, on average. Its competing phases and elements may have used any of our builds. Put on one zero, their energies agreed within 0.13 meV per atom in nine of ten, but about one magnetic run in fifty ended in another state."}, "notes": ["The hull is built from a list of measured and predicted phases of these elements, in the same method. Most of those were relaxed by a learned potential and then loosely by DFT, which in a few left the potential's cell as it was.", "The formation energy leaves out zero-point energy, which matters with so much hydrogen.", "The cohesive energy is relative to free atoms, and not to free molecules.", "An organic compound can lie far above the hull and still keep, since its bonds change only over high barriers.", "The groups are judged by their atoms' distances, and leave out bonds to metals.", "A label such as C1 counts that element's sites, in the structure's order.", "The formation energy is relative to graphite, H₂ molecules, O₂ molecules, N₂ molecules and solid Br₂.", "Our list of phases has no other structure of this formula, so none was compared.", "In a crystal of molecules, the gap in r²SCAN+rVV10 was typically 35 to 45% narrower than by G₀W₀ in our tests."], "caution": "Some of these results are doubtful; see the notes after them.", "values": {"formation_energy_eV_per_atom": -0.043, "energy_above_hull_meV_per_atom": 352, "cohesive_energy_eV_per_atom": 5.23, "band_gap_eV": 2.31, "gap_is_direct": true, "least_direct_gap_eV": 2.31, "density_g_per_cm3": 1.62, "volume_Å3_per_atom": 10.84, "magnetic_order": "none", "covalent_groups_of_non_metals_per_formula_unit": {"C18H12BrNO3": 1}, "dimensions_of_bonding": 0, "is_polar": true, "nearest_neighbours_Å": {"C–H": 1.08, "O–N": 1.21, "C–C": 1.37, "C–O": 1.37, "C–Br": 1.89}, "neighbours": {"C1, C2, C3, C4, C5, C6, C7, C9, C10, C11, C12, C14, C21, C23, C25, C27, C30, C31, C34 and C35": "1 H at 1.08 to 1.09 Å and 2 C at 1.37 to 1.42 Å (C–C–C 120 to 121°)", "C8 and C36": "1 H at 1.09 Å, 1 O at 1.40 Å, 1 C at 1.54 to 1.55 Å and 1 N at 1.54 to 1.56 Å", "C13, C17, C18, C19, C22, C24, C28 and C32": "3 C at 1.37 to 1.52 Å", "C15 and C26": "1 H at 1.09 Å and 3 C at 1.50 to 1.55 Å", "C16 and C33": "2 C at 1.37 to 1.40 Å and 1 O at 1.37 to 1.38 Å", "C20 and C29": "2 C at 1.37 to 1.40 Å (118° apart) and 1 Br at 1.89 Å", "H1, H2, H3, H4, H5, H6, H7, H8, H9, H10, H11, H12, H13, H14, H15, H16, H17, H18, H19, H20, H21, H22, H23 and H24": "1 C at 1.08 to 1.09 Å", "O1, O3, O4 and O5": "1 N at 1.21 to 1.22 Å", "O2 and O6": "2 C at 1.37 to 1.40 Å (106 to 107° apart)", "N1 and N2": "2 O at 1.21 to 1.22 Å (126° apart) and 1 C at 1.54 to 1.56 Å", "Br1 and Br2": "1 C at 1.89 Å"}, "lowest_mixture_of_other_formulas": [{"formula": "C", "share_of_atoms": 0.5}, {"formula": "H2O", "space_group": "R-3", "share_of_atoms": 0.257, "formation_energy_eV_per_atom": -1.067, "structure_is_from": "the Materials Project"}, {"formula": "NH4Br", "space_group": "P-43m", "share_of_atoms": 0.171, "formation_energy_eV_per_atom": -0.6, "structure_is_from": "the Materials Project"}, {"formula": "CH4", "space_group": "I-43m", "share_of_atoms": 0.071, "formation_energy_eV_per_atom": -0.258, "structure_is_from": "the Materials Project"}], "energy_above_that_mixture_meV_per_atom": 352}, "structure": {"cell": {"a": 9.63, "b": 9.769, "c": 10.229, "alpha": 110.2, "beta": 98.4, "gamma": 116.11}, "sites": [["C", "1a", 0, 0, 0], ["C", "1a", 0.005, 0.7435, 0.8725], ["C", "1a", 0.081, 0.9234, 0.9394], ["C", "1a", 0.2443, 0.7546, 0.6206], ["C", "1a", 0.2686, 0.7049, 0.4833], ["C", "1a", 0.2745, 0.0841, 0.4517], ["C", "1a", 0.2799, 0.1783, 0.3748], ["C", "1a", 0.3577, 0.4262, 0.9324], ["C", "1a", 0.3388, 0.1667, 0.6066], ["C", "1a", 0.3467, 0.3542, 0.4532], ["C", "1a", 0.3733, 0.8915, 0.7478], ["C", "1a", 0.4104, 0.4367, 0.6082], ["C", "1a", 0.409, 0.3438, 0.6859], ["C", "1a", 0.4213, 0.792, 0.4745], ["C", "1a", 0.484, 0.4298, 0.8548], ["C", "1a", 0.5245, 0.699, 0.9917], ["C", "1a", 0.5319, -0.0136, 0.743], ["C", "1a", 0.5559, 0.9338, 0.6034], ["C", "1a", 0.6011, 0.6206, 0.9251], ["C", "1a", 0.6006, 0.8779, 0.0637], ["C", "1a", 0.6649, 0.1311, 0.8726], ["C", "1a", 0.7159, 0.0269, 0.6028], ["C", "1a", 0.7563, 0.9763, 0.0651], ["C", "1a", 0.7606, 0.7165, 0.9254], ["C", "1a", 0.7739, 0.7456, 0.5132], ["C", "1a", 0.7853, -0.0026, 0.4806], ["C", "1a", 0.7807, 0.5977, 0.4619], ["C", "1a", 0.7965, 0.8384, 0.4328], ["C", "1a", 0.8199, 0.2177, 0.8673], ["C", "1a", 0.8113, 0.5424, 0.3308], ["C", "1a", 0.8287, 0.7834, 0.3022], ["C", "1a", 0.8387, 0.8996, 0.9966], ["C", "1a", 0.8424, 0.1617, 0.7312], ["C", "1a", 0.8358, 0.6362, 0.2512], ["C", "1a", 0.8467, 0.6413, 0.8635], ["C", "1a", 0.9578, 0.1658, 0.5584], ["H", "1a", 0.0589, 0.1563, 0.5303], ["H", "1a", 0.0599, 0.1388, 0.0542], ["H", "1a", 0.0718, 0.685, 0.8289], ["H", "1a", 0.1222, 0.6841, 0.6239], ["H", "1a", 0.2054, 1.0032, 0.9456], ["H", "1a", 0.1649, 0.596, 0.3847], ["H", "1a", 0.2299, 0.3217, 0.8684], ["H", "1a", 0.2208, -0.0534, 0.3919], ["H", "1a", 0.2316, 0.1147, 0.2542], ["H", "1a", 0.3351, 0.0931, 0.6661], ["H", "1a", 0.356, 0.9303, 0.8539], ["H", "1a", 0.3517, 0.4281, 0.3938], ["H", "1a", 0.4402, 0.7528, 0.3692], ["H", "1a", 0.4637, 0.5743, 0.6681], ["H", "1a", 0.5393, 0.3636, 0.8856], ["H", "1a", 0.6426, 0.1718, 0.9761], ["H", "1a", 0.7174, -0.0079, 0.3817], ["H", "1a", 0.7492, 0.7869, 0.6154], ["H", "1a", 0.7618, 0.5257, 0.5245], ["H", "1a", 0.7876, 0.5026, 0.8103], ["H", "1a", 0.82, 0.115, 0.1226], ["H", "1a", 0.8166, 0.4272, 0.2917], ["H", "1a", 0.8482, 0.8566, 0.2403], ["H", "1a", 0.8605, 0.595, 0.1491], ["O", "1a", 0.4158, 0.2783, 0.0496], ["O", "1a", 0.3691, 0.5844, 0.98], ["O", "1a", 0.416, 0.5024, 0.191], ["O", "1a", 0.9234, 0.4003, 0.5919], ["O", "1a", 0.9581, 0.2765, 0.3889], ["O", "1a", 0.9921, 0.233, 0.7121], ["N", "1a", 0.4031, 0.4028, 0.0724], ["N", "1a", 0.9472, 0.295, 0.5103], ["Br", "1a", 0.4922, -0.0201, 0.1599], ["Br", "1a", 1.0044, 0.4054, 0.0373]], "relaxed_in": "r²SCAN+rVV10", "before_relaxation": {"source": "a measured one from the Crystallography Open Database", "space_group": "P1", "cell": {"a": 9.845, "b": 9.922, "c": 10.351, "alpha": 110.06, "beta": 97.02, "gamma": 115.08}, "sites": [["C", "1a", 0, 0, 0], ["C", "1a", 0.0004, 0.7503, 0.8708], ["C", "1a", 0.076, 0.92, 0.94], ["C", "1a", 0.2692, 0.8057, 0.6121], ["C", "1a", 0.2977, 0.754, 0.4809], ["C", "1a", 0.3184, 0.1491, 0.4462], ["C", "1a", 0.326, 0.2534, 0.3792], ["C", "1a", 0.3594, 0.472, 0.911], ["C", "1a", 0.3693, 0.2205, 0.5937], ["C", "1a", 0.3761, 0.4112, 0.4525], ["C", "1a", 0.3864, 0.929, 0.7324], ["C", "1a", 0.4259, 0.4783, 0.601], ["C", "1a", 0.4283, 0.39, 0.6752], ["C", "1a", 0.4411, 0.8292, 0.4708], ["C", "1a", 0.488, 0.4682, 0.8404], ["C", "1a", 0.5325, 0.7313, 0.9778], ["C", "1a", 0.5426, 0.0173, 0.7291], ["C", "1a", 0.5692, 0.962, 0.5954], ["C", "1a", 0.6023, 0.6486, 0.9103], ["C", "1a", 0.6093, 0.9025, 0.0515], ["C", "1a", 0.6689, 0.1526, 0.8548], ["C", "1a", 0.7267, 0.0486, 0.5933], ["C", "1a", 0.7593, 0.9903, 0.0561], ["C", "1a", 0.7618, 0.7362, 0.9164], ["C", "1a", 0.7947, 0.7744, 0.5055], ["C", "1a", 0.7999, 0.0191, 0.4721], ["C", "1a", 0.8058, 0.6335, 0.4591], ["C", "1a", 0.8082, 0.8604, 0.425], ["C", "1a", 0.8194, 0.2311, 0.85], ["C", "1a", 0.833, 0.5775, 0.3325], ["C", "1a", 0.8344, 0.7989, 0.2952], ["C", "1a", 0.841, 0.9106, 0.9904], ["C", "1a", 0.844, 0.1735, 0.7154], ["C", "1a", 0.8456, 0.6607, 0.2501], ["C", "1a", 0.8469, 0.6602, 0.8579], ["C", "1a", 0.9639, 0.1769, 0.5467], ["H", "1a", 0.0457, 0.1517, 0.5209], ["H", "1a", 0.0541, 0.1151, 0.0479], ["H", "1a", 0.0548, 0.6973, 0.8329], ["H", "1a", 0.1671, 0.7539, 0.6164], ["H", "1a", 0.1808, 0.9814, 0.946], ["H", "1a", 0.2153, 0.6655, 0.3991], ["H", "1a", 0.2541, 0.3905, 0.8405], ["H", "1a", 0.2803, 0.0366, 0.392], ["H", "1a", 0.294, 0.2078, 0.2785], ["H", "1a", 0.3647, 0.1552, 0.6414], ["H", "1a", 0.3655, 0.9577, 0.82], ["H", "1a", 0.3779, 0.4763, 0.4053], ["H", "1a", 0.4579, 0.7948, 0.3817], ["H", "1a", 0.4597, 0.5901, 0.6533], ["H", "1a", 0.5339, 0.4102, 0.8724], ["H", "1a", 0.6484, 0.1883, 0.9419], ["H", "1a", 0.7422, 0.0199, 0.3885], ["H", "1a", 0.7775, 0.8123, 0.594], ["H", "1a", 0.7945, 0.5763, 0.5155], ["H", "1a", 0.7961, 0.5453, 0.8091], ["H", "1a", 0.811, 0.1053, 0.1031], ["H", "1a", 0.8431, 0.4834, 0.3019], ["H", "1a", 0.8446, 0.8543, 0.2373], ["H", "1a", 0.8621, 0.6217, 0.1614], ["O", "1a", 0.3699, 0.2978, 0.0132], ["O", "1a", 0.3767, 0.6261, 0.9631], ["O", "1a", 0.4027, 0.5262, 0.1611], ["O", "1a", 0.9538, 0.4235, 0.5824], ["O", "1a", 0.9682, 0.2875, 0.3792], ["O", "1a", 0.9928, 0.2396, 0.6955], ["N", "1a", 0.3812, 0.433, 0.0448], ["N", "1a", 0.9627, 0.31, 0.4986], ["Br", "1a", 0.5061, 0.0108, 0.1498], ["Br", "1a", 0.9936, 0.4074, 0.0138]]}}, "measured": ["Measured at 296 K: a = 9.845 Å, b = 9.922 Å, c = 10.351 Å, α = 110.06°, β = 97.02° and γ = 115.08° (Chemical communications (Cambridge, England), 2013; COD 7108904). The relaxed volume is 7.1% smaller. In the measured cell, the relaxed fractional coordinates put the farthest atom 0.55 Å from its measured place. One N atom's 2 nearest O in the measured crystal lie at a mean of 1.19 Å, and in the relaxed one the same atoms lie at a mean of 1.22 Å. Either the calculation or the measurement may be at fault, since published coordinates are often much less sure than the cell."], "notes_on_the_results": {"notes": ["DFT reaches this structure both by itself and after a learned potential has taken the relaxation's first steps. No distortion of lower symmetry was looked for, except any that an order of spins or orbitals brings, so the crystal may be unstable against one.", "The crystal's relaxation moved far from the starting structure.", "Its volume ends 7% smaller than in the measured structure from which it began. The calculation leaves out thermal and zero-point expansion.", "The strongest bonds, judged by their lengths, form separate C₁₈H₁₂O₃NBr groups, and the shortest contact between those is H–H at 2.08 Å. Between atoms other than H it is C–C at 3.11 Å.", "No moments survive from a start with parallel spins.", "The band gap is direct, at the zone-boundary point k = (0.5, 0, 0). The conduction bands are as low at Γ, to within 0.01 eV. Here k is in the reciprocal axes of the conventional cell."]}, "run_times": {"relaxation_and_ground_state": ["The learned potential PET-MAD, first guess at the structure, which DFT may not use (70 atoms): 1.7 min on 4 vCPUs (AMD EPYC).", "r²SCAN+rVV10 single point, 2 runs (70 atoms, 18 k-points, spin-polarised): 25 to 88 s each on 16 vCPUs.", "r²SCAN+rVV10 relaxation, 4 runs (70 atoms): from 21 s (3×3×3 k-mesh, 2 steps) to 3.2 min (18 k-points, 19 steps) on 16 vCPUs, summing to 5.3 min.", "r²SCAN+rVV10 single point with band energies, 3 runs (70 atoms, 3×3×3 k-mesh): from 89 s to 1.7 min (both of those: bands at 30 k-points) on 16 vCPUs (Intel Xeon), summing to 4.8 min.", "Together these used 3.3 vCPU-hours."]}}